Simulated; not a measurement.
{"formula": "NaBiPo2", "space_group": "R-3m", "property": "spin–orbit splittings at the band edges", "method": {"name": "r²SCAN with spin–orbit coupling", "program": "dft", "known_error": "In our tests on 11 semiconductors with no atom heavier than tellurium, r²SCAN's split-off energies were typically 5% under the measured ones (in Carrier and Wei, arXiv:cond-mat/0403409), while its gaps are usually too narrow, and its spin splittings have had only one test against measurement (Sakano et al., arXiv:1205.3005)."}, "notes": ["The bands, and so the gap, were made self-consistent with spin–orbit coupling, with no atom moved.", "The remaining notes are on the crystal's structure and ground state.", "Nearly all the compounds of Po from which the hull is built are copies of like elements' compounds, so a missing competing phase is likelier than usual.", "Without spin–orbit coupling, the gap in r²SCAN+rVV10 of a compound of Pb, Bi or Po can be far wider than the real one, as it is in PbTe and Bi₂Te₃.", "With spin–orbit coupling a gap in r²SCAN+rVV10 is usually too narrow, so it needn't be nearer the real one than the gap without."], "structure": {"cell": {"a": 4.563, "c": 23.024}, "sites": [["Na", "3a", 0, 0, 0], ["Bi", "3b", 0, 0, 0.5], ["Po", "6c", 0, 0, 0.2472]], "relaxed_in": "r²SCAN+rVV10", "starting_structure": "a guess, made by putting other elements into another crystal's structure, with its cell estimated from like compounds, by learned potentials and a fit to DFT's volumes"}, "values": {"r²SCAN_gap_without_the_coupling_eV": 0.68, "r²SCAN_gap_with_the_coupling_eV": 0.0}, "ground_state": {"method": "r²SCAN+rVV10", "program": "dft", "energy_above_hull_meV_per_atom": 0, "magnetic_order": "none"}, "notes_on_the_results": {"notes": ["With the coupling any gap is under 0.05 eV in this functional, so there are no band edges to tell of.", "The remaining notes are on the crystal's structure and ground state.", "Spin–orbit coupling takes the ground state's density of states at the Fermi level from 0.00 to 0.06 per eV per atom."]}, "run_times": {"this_property": ["r²SCAN single point, 2 runs (4 atoms): 3 s (64 k-points) and 5 s (256 k-points) on 4 vCPUs (Intel Xeon).", "r²SCAN single point with band energies, 3 runs (4 atoms, 196 k-points): from 8 s (bands at 15 k-points) to 18 s (bands at 99 k-points) on 4 vCPUs (Intel Xeon), summing to 36 s.", "r²SCAN+SOC single point with band energies (4 atoms, 108 k-points, with a search for the band edges over many further k-points): 69 s on 16 vCPUs (Intel Xeon).", "Together these used 21 vCPU-minutes."]}}